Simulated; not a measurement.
{"formula": "BaCm(PO4)2", "space_group": "C2/c", "property": "relaxed structure and formation energy", "method": {"name": "r²SCAN", "program": "dft", "known_error": "On compounds of Pa to Cm in our tests, with or without rVV10, it missed over 50 measured formation enthalpies by 0.07 to 0.08 eV per atom and 147 volumes by 2.2% on average."}, "notes": ["DFT took every step of the relaxation. No distortion of lower symmetry was looked for, except any that an order of spins or orbitals brings, so the crystal may be unstable against one.", "The values with spin–orbit coupling rest on a further run, with no atom moved and the spins started along c. All the others leave it out. With Pa to Cm we haven't tested the coupling's effect on the formation energy against measurement, and it can differ much between functionals and between programs.", "The hull is built from a list of measured and predicted phases of these elements, in the same method. Most of those were relaxed by a learned potential and then loosely by DFT, which in a few left the potential's cell as it was.", "In our tests the cohesive energies of Th to Cm missed by up to 1 eV per atom.", "The density takes Cm's mass number as 247.", "The states at the Fermi level are averaged over about 0.1 eV.", "A label such as O1 counts that element's sites, in the structure's order.", "Our list of phases has no other structure of this formula, so none was compared.", "Nearly all the compounds of Cm from which the hull is built are copies of like elements' compounds, so a missing competing phase is likelier than usual.", "A partly filled 5f shell has several states in r²SCAN, and a calculation can end in one that is up to 0.1 eV per atom above the lowest, with another gap and another ranking of the magnetic orders.", "The moments on curium are the spins alone, without the orbital moment, which opposes the spin and is usually as large or larger. The real moments on curium, and their order, may be quite different, or they may vanish.", "Curium has no stable isotope, so this crystal is radioactive.", "r²SCAN can choose the wrong magnetic order in a metal."], "values": {"formation_energy_eV_per_atom": -2.888, "energy_above_hull_meV_per_atom": 75, "cohesive_energy_eV_per_atom": 5.83, "band_gap_eV": 0.0, "states_at_fermi_level_per_eV_per_atom": 0.44, "unenhanced_sommerfeld_coefficient_mJ_per_K2_per_mol_of_atoms": 1.04, "density_g_per_cm3": 6.02, "volume_Å3_per_atom": 13.21, "magnetic_order": "ferromagnetic", "kind_of_order_is_decided_in_this_method": true, "net_moment_μB_per_formula_unit": 6.0, "formation_energy_with_spin_orbit_eV_per_atom": -2.899, "band_gap_with_spin_orbit_eV": 0.0, "states_at_fermi_level_with_spin_orbit_per_eV_per_atom": 0.44, "dimensions_of_bonding": 3, "is_polar": false, "nearest_neighbours_Å": {"P–O": 1.53, "Cm–O": 2.33, "Ba–O": 2.77}, "neighbours": {"Ba": "12 O at 2.77 to 3.24 Å [2 more O at 3.47 Å]", "Cm": "8 O at 2.33 to 2.49 Å", "P": "4 O (2 at 1.53, 1 at 1.54 and 1 at 1.55 Å)", "O1 and O2": "1 P at 1.53 Å, 1 Cm at 2.33 to 2.49 Å and 1 Ba at 2.77 to 2.98 Å", "O3 and O4": "1 P at 1.54 to 1.55 Å, 1 Cm at 2.36 to 2.43 Å and 2 Ba at 2.97 to 3.24 Å"}, "shortest_distances_of_other_pairs_Å": {"Ba–P": 3.6}, "lowest_mixture_of_other_formulas": [{"formula": "CmPO4", "space_group": "P2_1/c", "share_of_atoms": 0.5, "formation_energy_eV_per_atom": -3.157, "structure_is_by_analogy": true}, {"formula": "Ba2P2O7", "space_group": "Pnma", "share_of_atoms": 0.458, "formation_energy_eV_per_atom": -3.018, "structure_is_from": "the Materials Project"}, {"formula": "O2", "space_group": "C2/m", "share_of_atoms": 0.042, "formation_energy_eV_per_atom": -0.028, "structure_is_from": "the Materials Project"}], "energy_above_that_mixture_meV_per_atom": 75}, "structure": {"cell": {"a": 12.684, "b": 5.38, "c": 9.513, "beta": 102.41}, "sites": [["Ba", "4c", 0.25, 0.25, 0], ["Cm", "4e", 0, 0.1811, 0.25], ["P", "8f", 0.0898, 0.2655, 0.6098], ["O", "8f", 0.0292, 0.1906, 0.9096], ["O", "8f", 0.1127, 0.4798, 0.1822], ["O", "8f", 0.1248, 0.2785, 0.4645], ["O", "8f", 0.1521, 0.0549, 0.7037]], "relaxed_in": "r²SCAN", "before_relaxation": {"source": "a guess, made by putting other elements into another crystal's structure, with its cell estimated from like compounds, by learned potentials and a fit to DFT's volumes", "space_group": "C2/c", "cell": {"a": 12.735, "b": 5.375, "c": 9.464, "beta": 101.94}, "sites": [["Ba", "4c", 0.25, 0.25, 0], ["Cm", "4e", 0, 0.1736, 0.25], ["P", "8f", 0.0879, 0.2669, 0.6081], ["O", "8f", 0.0297, 0.1871, 0.9103], ["O", "8f", 0.1074, 0.4772, 0.1809], ["O", "8f", 0.1223, 0.2855, 0.4621], ["O", "8f", 0.1513, 0.0597, 0.7015]]}}, "notes_on_the_results": {"notes": ["Through its 12 O, Ba shares faces with 2 Cm, edges with 2 Ba, 2 Cm and 4 P, and corners with 4 Ba, 2 Cm and 4 P. Through its 8 O, Cm shares faces with 2 Ba, edges with 2 Ba and 2 P, and corners with 2 Ba and 4 P. Through its 4 O, P shares edges with 2 Ba and 1 Cm, and corners with 2 Ba and 2 Cm.", "The formation energy is relative to bcc Ba, antiferromagnetic distorted double hcp Cm, black P (measured enthalpies usually start from red P or else from white P, which lies higher) and O₂ molecules.", "The relaxed crystal is itself among the listed phases, one built by analogy with a form of BaThP₂O₈.", "Its Fermi level lies about 0.2 eV below a gap of about 3.5 eV, with 2 holes between them for every 24 atoms. r²SCAN puts the filled 5f levels of curium too high and the empty ones too low, which can close a gap, and then makes its magnetic order unreliable. Such salts are usually insulators, so the real crystal may well have a gap."]}, "run_times": {"relaxation_and_ground_state": ["r²SCAN single point (24 atoms, 30 k-points, spin-polarised): 1.8 min on 4 vCPUs (Intel Xeon).", "r²SCAN single point, 16 runs (spin-polarised): from 27 s (24 atoms, 108 k-points, light settings) to 15 min (96 atoms, 32 k-points, light settings) on 16 vCPUs, summing to 31 min.", "r²SCAN relaxation (24 atoms, 120 k-points, spin-polarised, 8 steps): 5.4 min on 16 vCPUs (Intel Xeon).", "r²SCAN single point with band energies, 2 runs (24 atoms, 300 k-points, spin-polarised): 1.8 min (bands at 5 k-points) and 3.2 min (bands at 219 k-points) on 16 vCPUs (Intel Xeon).", "r²SCAN single point with density of states (24 atoms, 60 k-points, 480-point k-mesh for the density of states, spin-polarised): 65 s on 16 vCPUs (Intel Xeon).", "r²SCAN+SOC single point with density of states (24 atoms, 60 k-points, 480-point k-mesh for the density of states): 4.8 min on 16 vCPUs (AMD EPYC).", "Together these used 13 vCPU-hours."]}}